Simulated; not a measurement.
{"film": "amorphous In–Hf oxide (In:Hf = 5:1)", "defect": "one added H", "series": "Added H atoms in amorphous In–Hf oxide (In:Hf = 5:1), from site to site", "method": "Plane-wave PAW DFT in our DFT code, at the one k-point (¼, ¼, ¼) and at the film's own fixed lattice. r²SCAN found the structures, with the middle of a smooth cutoff at 330 eV in the searches and then at 540 eV. HSE06, DD-PBE0 and HISS are single points at those structures, at 510 eV. DD-PBE0 has 1/ε∞ = 0.243 of exact exchange, by the film's calculated ε∞, and HISS is a double range-separated hybrid. An even number of electrons was relaxed without spin, and then tested for a lower magnetic state in r²SCAN, but in the hybrids only at saddles with a narrow gap. \"HSE06, relaxed\" is no single point, but has each structure converged again in HSE06. At each charge DFT relaxed starting structures about the site, and for a full shell that stayed there a learned potential proposed more. The lowest form at the site was taken, which needn't be the lowest in the cell. Where hops were searched, it then settled, step by step, into any lower minimum that it reaches with its electrons kept, either over less than 0.2 eV or, if that minimum is no hop away, by a way no higher than its lowest hop. Values are for the settled form unless they say otherwise. H was searched throughout one sphere, of radius 3.5 Å about an O, so its forms lie at different places. At +1 it's a hydroxyl. At −1 it was searched as H⁻ on metal, and separately as a hydroxyl beside two electrons that metals trap within 4.2 Å of the H, and a level takes the lower of those in each method unless it says otherwise. That second search mostly began by drawing two metals together as the O between them made way, or by making room for a lone pair on any Sn, Sb or Ge. It had no learned potential, hops or settling, so how fast its form arises is unknown, and charge 0 wasn't started from it. A hop moves an O or H by over 1.5 Å to another site, or changes what an H is bonded to. It keeps any trapped electrons at every minimum and saddle on its way, and in r²SCAN has a barrier back of at least 0.15 eV. Its barrier is r²SCAN's highest saddle over the start, with no zero-point energy or correction for images. Where it has several, those within 0.1 eV of that one were tested too, and some lower ones, as where its prefactor is large. Its rate adds the waiting time over any of them that lengthens the wait by a quarter or more in some method. An untested one may still be the slowest. A rate is along that one way, and counts no time in any minimum but the start. A hop's end may fall further. A single hop may be undone, so these aren't the activation energies of diffusion. Climbing-image nudged elastic bands (NEBs) ran towards the likeliest neighbouring minima. A saddle was sought at each hump, and any that converged was relaxed down both sides, until saddles, or NEBs with no hump, joined the two ends, or a few rounds had run. The lowest hops found are given, with each sort of end in turn. Rates are from harmonic transition-state theory with quantum modes and no thermal expansion, times Skodje and Truhlar's tunnelling factor for a parabolic barrier. A prefactor is one saddle's rate divided by exp(−barrier/kT), so it includes the zero-point energy, which the barrier leaves out. Every method's rate has r²SCAN's prefactor, in which any other mode within 15 cm⁻¹ of zero counts as 15. The modes are the whole cell's, at the lower cutoff. Structures and charges are r²SCAN's. A metal counts as bonded to O and to H within 2.65 and 2.45 Å for In and 2.75 and 2.45 Å for Hf. A bond to O is broken or made if it passes that by 0.15 Å on both sides. Coordinates are in Å from the O, the vacant site, the H or the middle of two H.", "film's_making": "The film is modelled by 6 cubic and periodic cells of 155 atoms, with no surface and no hydrogen of their own. They're fully oxidised (In at +3, Hf at +4), so no cation dopes them, and they have no carriers. A learned potential cooled each from a melt, at 30 K/ps from 1,900 to 700 K, at no pressure. Its cations began mixed at random, and cells so small can't show whether they would separate. 5 more of this film's cells were dropped for beginning to crystallise. r²SCAN relaxed the cells to zero pressure, though a cube keeps a shear stress, mostly of 1 to 2 GPa, and aged them: it put a vacancy (neutral, and +2) or a proton at each O, or a hydride beside each metal atom, relaxed, undid that and relaxed again, and kept forms that were over 0.04 eV lower with no O–O or metal–metal bond. A wider search can still find lower ones. A sputtered or ALD film isn't made so, and its structure may differ.", "known_errors": "A random sample of defects was repeated, across some tens of amorphous oxides of In or Sn with various other cations. At the same structures, 55 r²SCAN barriers differed in VASP by 0.04 eV (root mean square; 5% of their mean). Against the RPA at the same structures, 227 barriers differed by 14% of their mean in r²SCAN, 8% in HSE06, 7% in DD-PBE0 and 18% in HISS (root mean squares). On average r²SCAN's were 7% lower, and HISS's 7% higher. The following tests are of the same methods in amorphous In–Ga–Zn oxides, and not in this film. At 34 sites r²SCAN's search was repeated with twice the effort and another seed. Of their 50 lowest barriers, 37 stayed within 0.05 eV. The rest moved by a median of 24%, and three several-fold, mostly as the defect began in another form. At the full cutoff and with opposite finite differences, 12 hops' r²SCAN prefactors moved by 0.08 of a decade (root mean square; 20%), but the harmonic approximation itself wasn't tested. Converged again in cells eight times as large, in r²SCAN at the lower cutoff, 61 barriers moved by 0.10 eV (root mean square; 12% of their mean), and most where the defect rearranges the film widely. Nine more had saddles whose filled level lay over r²SCAN's conduction edge or within 0.3 eV of it, and at least four of those ionised. Even with their electrons kept at the defect, the nine fell by 25% on average (17% in HSE06 at those structures), and two by over 75%. ", "lab_check": "Nothing that this method gives for defects in this film has been checked against measurements. Against six measured amorphous oxides with Sn or Mg, HSE06's gaps were on average 31% too narrow, and HISS's and DD-PBE0's 12 and 15% off (root mean squares). What follows is of the same method in oxides of In, Ga and Zn alone. We found no measurement of single hops in a film, or of H⁻'s, so only H⁺'s long-range diffusion was tested. For H⁺ in crystalline In₂O₃, HSE06's diffusivity at 450 °C was 6 times the measured one, within our bar of 30 times, but its activation energy was 44% (0.21 eV) too high, which misses our bar of 25%. In amorphous InGaZnO₄, HSE06's diffusivity (a geometric mean of eight cells) was off from four measured ones by a factor of 12 (from the logarithms' root mean square), within the bar of 30, being about 12 times too low at 100 °C and 19 times too high at 400. Its activation energy was 54% (0.44 eV) over the slope through those four, which misses the bar of 25%, and the other methods' were 46 to 68% over. The search was widened after the first comparison, in which HSE06 had a factor of 14 and 61%. The four are from one study, by way of a later paper's figure, of films rich in H whose ratio we took to be 1:1:1, and don't lie on one line: deuterium's slope up to 200 °C is 0.89 eV, and H's from 300 °C is 1.29. In crystalline ZnO, where we set no bar as measured slopes disagree, HSE06's diffusivity at 300 °C was about 85 times two measured ones, which traps may lower. Models of films' anneals and transistors' drift that were built on like calculations have missed their tests against measurements.", "cell": {"atoms": "In50 Hf10 O95", "side_Å": 12.59, "film's_density_g/cm³": 7.47}, "site": "cell 5, site 134, an O that was chosen at random, apart from its cell's others", "charges": [{"charge": "+1", "start": {"hydrogen_is": "a hydroxyl", "hydrogen": [{"nearest_O_Å": 0.971, "next_O_Å": 1.91, "between_those_O_Å": 2.63, "nearest_O's_metals": "In at 2.14 Å (6 O), In at 2.16 Å (7 O), In at 2.36 Å (6 O)", "Bader_charge_e": 0.6}]}, "search": "49 relaxations at neighbouring places, 56 NEBs and 61 saddles", "hops": [{"hop": "the proton moves to another O", "saddles_on_the_way": 3, "at_the_highest": "a rearrangement on the way", "H_moves_Å": [1.2], "film's_change": {"furthest_move": "In by 1.27 Å", "move_over_0.5_Å": "1 In", "bonds_broken": "1 In–O", "bonds_made": "1 In–O"}, "saddle": {"its_unstable_mode_moves_most": "O", "hydrogen": [{"nearest_O_Å": 1.049, "next_O_Å": 1.44, "between_those_O_Å": 2.47, "nearest_O's_metals": "In at 2.15 Å (6 O), In at 2.22 Å (6 O), In at 2.27 Å (7 O)", "Bader_charge_e": 0.61}], "moving_O's_metals": "In at 2.16 Å (5 O), In at 2.27 Å (6 O), In at 2.33 Å (6 O), In at 2.59 Å (6 O), In at 2.59 Å (6 O)", "imaginary_wavenumber_cm⁻¹": 97}, "end": {"hydrogen_is": "a hydroxyl", "hydrogen": [{"nearest_O_Å": 1.035, "next_O_Å": 1.46, "between_those_O_Å": 2.47, "nearest_O's_metals": "In at 2.15 Å (6 O), In at 2.19 Å (5 O), In at 2.25 Å (5 O)", "Bader_charge_e": 0.61}]}, "end_over_the_start_eV": {"r²SCAN": 0.22, "HSE06": 0.24, "DD-PBE0": 0.24, "HISS": 0.29, "HSE06, relaxed": 0.23}, "barrier's_range_across_methods": {"eV": 0.18, "percent_of_their_mean": 40}, "zero-point_change_eV": -0.05, "other_saddles_that_slow_it": [{"over_r²SCAN's_highest_eV": {"r²SCAN": -0.01, "HSE06": 0.0, "DD-PBE0": 0.0, "HISS": 0.02}, "imaginary_wavenumber_cm⁻¹": 364, "zero-point_change_eV": -0.12, "prefactor_THz": {"100 °C": 46.0, "250 °C": 18.0, "400 °C": 11.0}}, {"over_r²SCAN's_highest_eV": {"r²SCAN": -0.08, "HSE06": -0.07, "DD-PBE0": -0.07, "HISS": -0.07}, "imaginary_wavenumber_cm⁻¹": 94, "zero-point_change_eV": -0.03, "prefactor_THz": {"100 °C": 3.9, "250 °C": 3.0, "400 °C": 2.6}}], "rates": {"100 °C": {"prefactor_THz": 5.0, "log10_of_the_rate_per_second": {"r²SCAN": 7.6, "HSE06": 6.7, "DD-PBE0": 6.7, "HISS": 5.2, "HSE06, relaxed": 6.6}, "range_in_decades": 2.5, "H's_rate_over_D's": 1.4}, "250 °C": {"prefactor_THz": 3.3, "log10_of_the_rate_per_second": {"r²SCAN": 8.8, "HSE06": 8.1, "DD-PBE0": 8.2, "HISS": 7.1, "HSE06, relaxed": 8.1}, "range_in_decades": 1.8, "H's_rate_over_D's": 1.4}, "400 °C": {"prefactor_THz": 2.6, "log10_of_the_rate_per_second": {"r²SCAN": 9.5, "HSE06": 8.9, "DD-PBE0": 8.9, "HISS": 8.1, "HSE06, relaxed": 8.9}, "range_in_decades": 1.4, "H's_rate_over_D's": 1.3}}, "notes": ["Its rates, and H's over D's (in r²SCAN), count the other saddles given too, while the barrier and the prefactor beside them are those of r²SCAN's highest alone. A height over it is from single points at both saddles, as the search left them, with spin tested only at a narrow gap. Relaxed HSE06 takes HSE06's."]}, {"hop": "the proton moves to another O", "saddles_on_the_way": 1, "H_moves_Å": [1.3], "film's_change": {"furthest_move": "O by 0.91 Å", "move_over_0.5_Å": "2 O", "bonds_broken": "3 In–O", "bonds_made": "2 In–O"}, "saddle": {"its_unstable_mode_moves_most": "H", "hydrogen": [{"nearest_O_Å": 1.236, "next_O_Å": 1.25, "between_those_O_Å": 2.49, "nearest_O's_metals": "In at 2.15 Å (5 O), In at 2.33 Å (6 O), In at 2.39 Å (6 O)", "Bader_charge_e": 0.6}], "atoms_within_3.5_Å_of_the_moving_H_xyz": "H 0.00 0.00 0.00; O 1.16 -0.41 0.09; O -1.12 0.54 -0.18; In 1.38 0.89 1.79; O -0.54 0.41 2.42; O 1.01 2.37 0.23; In -1.32 0.13 -2.23; In 2.05 1.26 -1.26; O 0.86 0.24 -2.61; O -0.84 -2.01 -1.97; In -0.72 -2.91 -0.04; In -1.03 2.81 -0.32; In -2.48 0.99 1.49; In 2.04 -2.24 1.35; In 1.66 -1.73 -2.30; O -0.03 -2.66 2.04; O 1.36 -3.02 -0.54; O -2.46 -2.24 0.77", "imaginary_wavenumber_cm⁻¹": 1108}, "end": {"hydrogen_is": "a hydroxyl", "hydrogen": [{"nearest_O_Å": 0.997, "next_O_Å": 1.81, "between_those_O_Å": 2.77, "nearest_O's_metals": "In at 2.19 Å (5 O), In at 2.36 Å (6 O), In at 2.36 Å (6 O)", "Bader_charge_e": 0.6}]}, "end_over_the_start_eV": {"r²SCAN": 0.48, "HSE06": 0.53, "DD-PBE0": 0.52, "HISS": 0.63, "HSE06, relaxed": 0.53}, "barrier_eV": {"HSE06": 0.73, "DD-PBE0": 0.73, "HISS": 0.91, "HSE06, relaxed": 0.73}, "barrier's_range_across_methods": {"eV": 0.25, "percent_of_their_mean": 34}, "zero-point_change_eV": -0.12, "rates": {"100 °C": {"prefactor_THz": 130.0, "log10_of_the_rate_per_second": {"r²SCAN": 5.3, "HSE06": 4.2, "DD-PBE0": 4.3, "HISS": 1.9, "HSE06, relaxed": 4.3}, "range_in_decades": 3.4, "H's_rate_over_D's": 3.6}, "250 °C": {"prefactor_THz": 39.0, "log10_of_the_rate_per_second": {"r²SCAN": 7.3, "HSE06": 6.5, "DD-PBE0": 6.6, "HISS": 4.9, "HSE06, relaxed": 6.6}, "range_in_decades": 2.5, "H's_rate_over_D's": 2.7}, "400 °C": {"prefactor_THz": 21.0, "log10_of_the_rate_per_second": {"r²SCAN": 8.4, "HSE06": 7.8, "DD-PBE0": 7.9, "HISS": 6.5, "HSE06, relaxed": 7.9}, "range_in_decades": 1.9, "H's_rate_over_D's": 2.3}}}, {"hop": "the proton moves to another O", "saddles_on_the_way": 3, "H_moves_Å": [2.81], "film's_change": {"furthest_move": "In by 1.53 Å", "move_over_0.5_Å": "1 In and 2 O", "bonds_broken": "3 In–O", "bonds_made": "2 In–O"}, "saddle": {"its_unstable_mode_moves_most": "H", "hydrogen": [{"nearest_O_Å": 1.183, "next_O_Å": 1.29, "between_those_O_Å": 2.45, "nearest_O's_metals": "In at 2.18 Å (6 O), In at 2.31 Å (6 O), In at 2.33 Å (7 O), In at 2.37 Å (5 O)", "Bader_charge_e": 0.58}], "imaginary_wavenumber_cm⁻¹": 946}, "end": {"hydrogen_is": "a hydroxyl", "hydrogen": [{"nearest_O_Å": 0.975, "next_O_Å": 1.9, "between_those_O_Å": 2.73, "nearest_O's_metals": "In at 2.20 Å (6 O), In at 2.21 Å (7 O), In at 2.24 Å (7 O)", "Bader_charge_e": 0.58}]}, "end_over_the_start_eV": {"r²SCAN": 0.8, "HSE06": 0.9, "DD-PBE0": 0.89, "HISS": 1.01, "HSE06, relaxed": 0.91}, "barrier_eV": {"HSE06": 1.33, "DD-PBE0": 1.32, "HISS": 1.5, "HSE06, relaxed": 1.33}, "barrier's_range_across_methods": {"eV": 0.27, "percent_of_their_mean": 20}, "zero-point_change_eV": -0.13, "rates": {"100 °C": {"prefactor_THz": 110.0, "log10_of_the_rate_per_second": {"r²SCAN": -2.7, "HSE06": -3.9, "DD-PBE0": -3.8, "HISS": -6.3, "HSE06, relaxed": -4.0}, "range_in_decades": 3.6, "H's_rate_over_D's": 4.5}, "250 °C": {"prefactor_THz": 31.0, "log10_of_the_rate_per_second": {"r²SCAN": 1.6, "HSE06": 0.7, "DD-PBE0": 0.7, "HISS": -1.0, "HSE06, relaxed": 0.6}, "range_in_decades": 2.6, "H's_rate_over_D's": 2.9}, "400 °C": {"prefactor_THz": 16.0, "log10_of_the_rate_per_second": {"r²SCAN": 3.9, "HSE06": 3.3, "DD-PBE0": 3.3, "HISS": 1.9, "HSE06, relaxed": 3.2}, "range_in_decades": 2.0, "H's_rate_over_D's": 2.3}}}], "notes": ["The search ended while the defect was still finding lower forms, so few of this one's hops were tried."]}, {"charge": "−1", "start": {"hydrogen_is": "H on metal", "hydrogen": [{"nearest_O_Å": 2.189, "its_metals": "In at 1.80 Å (5 O), In at 1.88 Å (4 O), In at 2.20 Å (5 O)"}]}, "search": "43 relaxations at neighbouring places, 13 NEBs and 17 saddles", "ionising": "It can give electrons to the conduction band, as it becomes a hydroxyl. In r²SCAN the lowest such way found has its top 0.69 eV over the start. That is only an upper bound, and has no rate, since the band lies well over its true edge at this k-point.", "hops": [{"hop": "from H on metal to a hydroxyl", "saddles_on_the_way": 1, "H_moves_Å": [1.2], "film's_change": {"furthest_move": "O by 0.20 Å"}, "saddle": {"its_unstable_mode_moves_most": "H", "hydrogen": [{"nearest_O_Å": 1.339, "next_O_Å": 2.37, "between_those_O_Å": 2.69, "nearest_O's_metals": "In at 2.10 Å (6 O), In at 2.13 Å (6 O), In at 2.17 Å (6 O)", "its_metals": "In at 2.03 Å (5 O), In at 2.10 Å (4 O), In at 2.37 Å (5 O)", "Bader_charge_e": -0.06}], "atoms_within_3.5_Å_of_the_moving_H_xyz": "H 0.00 0.00 0.00; O 1.12 0.11 -0.72; In -1.83 -0.86 0.14; In -0.05 1.35 1.61; O -0.13 -2.27 -0.67; In 0.84 -1.88 1.19; In 0.72 2.00 -1.53; O 1.41 -0.13 2.26; O -0.46 2.69 0.04; In 0.59 -1.04 -2.49; O -0.60 0.79 -2.75; O -2.79 1.15 -0.36; O -2.00 0.90 2.21; O -1.37 -2.08 1.99; In 3.23 0.16 -0.38; O 2.78 -1.86 0.32; O 2.40 2.38 -0.03", "imaginary_wavenumber_cm⁻¹": 1332}, "end": {"hydrogen_is": "a hydroxyl", "hydrogen": [{"nearest_O_Å": 0.986, "next_O_Å": 2.34, "between_those_O_Å": 2.66, "nearest_O's_metals": "In at 2.12 Å (6 O), In at 2.16 Å (6 O), In at 2.19 Å (6 O)", "Bader_charge_e": 0.43}], "trapped_electrons": {"of_the_highest_filled_level": "In with 5 O has 8% (and gains 0.34 e), In with 4 O has 6% (and gains 0.26 e)", "closest_of_those_metals": "In–In at 3.29 Å, against 3.36 in the perfect film"}}, "end_over_the_start_eV": {"r²SCAN": 0.21, "HSE06": 0.29, "DD-PBE0": 0.33, "HISS": 0.77, "HSE06, relaxed": 0.24}, "barrier_eV": {"HSE06": 0.66, "DD-PBE0": 0.67, "HISS": 0.95, "HSE06, relaxed": 0.67}, "barrier's_range_across_methods": {"eV": 0.36, "percent_of_their_mean": 51}, "zero-point_change_eV": -0.12, "rates": {"100 °C": {"prefactor_THz": 410.0, "log10_of_the_rate_per_second": {"HSE06": 5.7, "DD-PBE0": 5.6, "HISS": 1.9, "HSE06, relaxed": 5.6}, "range_in_decades": 3.9, "H's_rate_over_D's": 4.5}, "250 °C": {"prefactor_THz": 100.0, "log10_of_the_rate_per_second": {"HSE06": 7.7, "DD-PBE0": 7.6, "HISS": 4.9, "HSE06, relaxed": 7.6}, "range_in_decades": 2.8, "H's_rate_over_D's": 2.5}, "400 °C": {"prefactor_THz": 58.0, "log10_of_the_rate_per_second": {"HSE06": 8.8, "DD-PBE0": 8.8, "HISS": 6.7, "HSE06, relaxed": 8.8}, "range_in_decades": 2.1, "H's_rate_over_D's": 2.0}}, "notes": ["At the saddle, in r²SCAN, the highest filled level lies over the conduction edge or within 0.3 eV of it, so in a larger cell the band may take its electrons.", "At the end, in r²SCAN, HSE06, HISS and relaxed HSE06, the highest filled level lies over the conduction edge or within 0.3 eV of it, so in a larger cell the band may take its electrons."]}, {"hop": "H moves among the metals", "saddles_on_the_way": 1, "H_moves_Å": [3.09], "film's_change": {"furthest_move": "O by 1.31 Å", "move_over_0.5_Å": "7 O", "bonds_broken": "5 In–O", "bonds_made": "7 In–O"}, "saddle": {"its_unstable_mode_moves_most": "H", "hydrogen": [{"nearest_O_Å": 2.374, "its_metals": "In at 1.71 Å (3 O), In at 2.04 Å (6 O)"}], "atoms_within_3.5_Å_of_the_moving_H_xyz": "H 0.00 0.00 0.00; In -0.16 1.70 -0.15; In 1.04 -1.70 -0.44; O -1.36 -1.91 0.37; O 1.72 -0.95 1.34; O 1.22 0.25 -2.19; In -1.81 -1.00 -1.52; O -2.01 1.48 0.74; O -0.10 -2.07 -2.21; O -2.38 1.08 -1.86; O 0.61 3.16 1.22; In -2.03 0.91 2.64; O -0.33 2.99 -1.69", "imaginary_wavenumber_cm⁻¹": 138}, "end": {"hydrogen_is": "H on metal", "hydrogen": [{"nearest_O_Å": 2.392, "its_metals": "In at 1.75 Å (4 O), Hf at 2.08 Å (6 O)", "Bader_charge_e": -0.43}]}, "end_over_the_start_eV": {"HISS": 0.66}, "barrier_eV": {"HSE06": 0.85, "DD-PBE0": 0.85, "HISS": 0.89, "HSE06, relaxed": 0.85}, "barrier's_range_across_methods": {"eV": 0.05, "percent_of_their_mean": 6}, "zero-point_change_eV": -0.03, "rates": {"100 °C": {"prefactor_THz": 38.0, "log10_of_the_rate_per_second": {"r²SCAN": 2.0, "HSE06": 2.1, "DD-PBE0": 2.0, "HISS": 1.5, "HSE06, relaxed": 2.2}, "range_in_decades": 0.7, "H's_rate_over_D's": 1.3}, "250 °C": {"prefactor_THz": 35.0, "log10_of_the_rate_per_second": {"r²SCAN": 5.3, "HSE06": 5.4, "DD-PBE0": 5.3, "HISS": 4.9, "HSE06, relaxed": 5.4}, "range_in_decades": 0.5, "H's_rate_over_D's": 1.2}, "400 °C": {"prefactor_THz": 34.0, "log10_of_the_rate_per_second": {"r²SCAN": 7.1, "HSE06": 7.2, "DD-PBE0": 7.1, "HISS": 6.8, "HSE06, relaxed": 7.2}, "range_in_decades": 0.4, "H's_rate_over_D's": 1.2}}, "notes": ["At the end, relaxing in HSE06 led to another structure, with a move of 1.4 Å, so that has no value."]}]}], "note_on_the_runs": "A run of rough relaxations has up to four, with the time of all and the steps of the longest.", "run_times": ["rough r²SCAN relaxations of a search, in our DFT code, 27 runs (156 atoms): 122 to 2,960 s each on 4 vCPUs (AMD EPYC, Intel Xeon).", "rough r²SCAN bands, with their saddles and descents, in our DFT code, 69 runs (156 atoms): 150 to 12,864 s each on 4 vCPUs (AMD EPYC, Intel Xeon).", "r²SCAN saddle search and single point, in our DFT code, 6 runs (156 atoms): 264 to 1,144 s each on 8 vCPUs (AMD EPYC, Intel Xeon).", "single points in HSE06, DD-PBE0, HISS, with the search for lower states, in our DFT code, 10 runs (156 atoms): 42 to 120 s each on one H100.", "HSE06 saddle search and single point, in our DFT code, 5 runs (156 atoms): 30 to 65 s each on one H100.", "r²SCAN relaxation and single point, in our DFT code, 5 runs (156 atoms): 251 to 1,822 s each on 8 vCPUs (AMD EPYC, Intel Xeon).", "HSE06 relaxation and single point, in our DFT code, 5 runs (156 atoms): 23 to 45 s each on one H100.", "the whole cell's rough r²SCAN force constants, by finite differences, in our DFT code, 9 runs (156 atoms): 171 to 217 s each on one H100.", "single points in r²SCAN, HSE06, DD-PBE0, HISS, with the search for lower states, in our DFT code, 3 runs (156 atoms): 59 to 122 s each on one H100."]}